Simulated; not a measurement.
{"formula": "Y5Cu2Au", "space_group": "I4/mcm", "property": "plasma frequency and Fermi velocity", "method": {"name": "r²SCAN", "program": "The DFT code and BoltzTraP2 26.3.1", "known_error": "In our tests on 28 metals, its plasma frequencies missed the measured ones by 13% in the median and were mostly too high, most of all in the magnets Fe and FeSn, at 1.7 and 2.6 times the measured."}, "notes": ["BoltzTraP2 interpolated the bands from 330 irreducible k-points. The sums over the Fermi surface are at 300 K, without spin–orbit coupling. The plasma frequency is Drude's, unscreened. All electrons are taken to have one mean free path λ, which isn't calculated. Correlations that make electrons heavier are left out.", "These are the figures of the magnetic order that is given, and can change much with that order."], "caution": "The crystal's structure or ground state is in some doubt; see the notes after the results.", "structure": {"cell": {"a": 7.157, "c": 15.392}, "sites": [["Y", "4c", 0, 0, 0], ["Y", "16l", 0.1711, 0.6711, 0.1482], ["Cu", "8h", 0.3796, 0.8796, 0], ["Au", "4a", 0, 0, 0.25]], "relaxed_in": "r²SCAN", "starting_structure": "a calculated one from the Alexandria database"}, "values": {"plasma_frequency_eV": 1.9, "rms_fermi_velocity_1e5_m_per_s": 1.82, "resistivity_times_mean_free_path_1e-16_ohm_m2": 27.0, "lowest_plasma_frequency_eV": 1.52, "highest_plasma_frequency_eV": 2.06, "resistivity_times_mean_free_path_along_best_axis_1e-16_ohm_m2": 23.2, "resistivity_times_mean_free_path_along_worst_axis_1e-16_ohm_m2": 40.6, "spin_polarisation_of_current_percent": 3}, "ground_state": {"method": "r²SCAN", "program": "dft", "energy_above_hull_meV_per_atom": 48, "magnetic_order": "ferromagnetic", "kind_of_order_is_decided_in_this_method": false}, "notes_on_the_results": {"notes": ["The plasma frequency is 2.06 eV in the ab plane and 1.52 along c, with a root mean square of 1.90.", "The resistivity times λ is 23.2 × 10⁻¹⁶ Ω m² in the ab plane and 40.6 along c, with a harmonic mean of 27.0.", "The mean plasma frequency is 1.37 eV for the majority spin and 1.32 eV for the minority spin, which add in squares. In these sums the two spins have 0.46 and 0.57 states per eV and atom, with root-mean-square velocities of 1.95 and 1.70 × 10⁵ m/s. With one relaxation time, the current's spin polarisation is 3%, in favour of the majority spin.", "The remaining notes are on the crystal's structure and ground state.", "The magnetic order is undecided, since the lowest states are too close to rank with confidence. DFT often gives a metal weak moments that the real one lacks, so this one's may not be real."]}, "run_times": {"this_property": ["r²SCAN single point with band energies, 7 runs (16 atoms, 245 k-points, spin-polarised): from 24 s (bands at 27 k-points) to 2.4 min (bands at 320 k-points) on 16 vCPUs, summing to 10 min.", "BoltzTraP2, band interpolation and Boltzmann transport, 4 runs (16 atoms): from 4 s (22 bands, 27 irreducible k-points) to 5 s (22 bands, 330 irreducible k-points) on 4 vCPUs (AMD EPYC), summing to 18 s.", "Together these used 2.7 vCPU-hours."]}}